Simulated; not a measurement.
{"formula": "Eu2(AsO4)(CO3)", "space_group": "P-1", "property": "electric field gradients and quadrupole couplings", "method": {"name": "r²SCAN", "program": "dft", "known_error": "In our tests on 74 crystals, none a known magnet or with a U, 83 quadrupole couplings lay typically 10% from the measured ones, but small ones can be far off, and in four salts with nearly degenerate d orbitals Fe's Mössbauer splittings were mostly 1.6 to 3 times too large."}, "notes": ["The gradients are for atoms at rest. Vzz is the tensor's principal value of largest size. A coupling is the size of eQVzz/h, for the isotope's tabulated quadrupole moment Q (Stone, IAEA, INDC(NDS)-0833, 2021). A site's number counts its element's sites in the structure's order.", "Spin–orbit coupling is left out, which can move the gradients at and beside Eu. In our tests it moved some heavy elements' by next to nothing, and Bi's in Bi₂Se₃ by over half.", "The gradients are those of the magnetic state, whose order, uneven filling of the orbitals or slight distortion can give a site a gradient or an asymmetry that the structure's symmetry forbids. Where it makes a site's atoms differ, the largest is given. An NQR line leaves out the hyperfine field of that order, which would split it.", "The remaining notes are on the crystal's structure and ground state.", "r²SCAN can make the volume of a compound of divalent Eu 5% too small. It also binds trivalent Eu too weakly, by about 0.6 eV for each Eu atom beyond its usual error, in our test against measurement.", "r²SCAN can choose the wrong magnetic order in a metal."], "caution": "Some of these results are doubtful; see the notes after them.", "values": {"sites": {"Eu1": {"Vzz_1e21_V_per_m2": null}, "Eu2": {"Vzz_1e21_V_per_m2": null}, "C": {"Vzz_1e21_V_per_m2": 3.05, "asymmetry": 0.14}, "As": {"Vzz_1e21_V_per_m2": 3.39, "asymmetry": 0.9, "Vzz_axis": "at 88° to its shortest bond (to O)", "isotope": "75As", "quadrupole_coupling_size_MHz": 25.5, "highest_NQR_line_MHz": 14.3}, "O1": {"Vzz_1e21_V_per_m2": 11.2, "asymmetry": 0.12, "isotope": "17O", "quadrupole_coupling_size_MHz": 6.96, "highest_NQR_line_MHz": 2.08}, "O2": {"Vzz_1e21_V_per_m2": 11.3, "asymmetry": 0.02, "isotope": "17O", "quadrupole_coupling_size_MHz": 6.99, "highest_NQR_line_MHz": 2.1}, "O3": {"Vzz_1e21_V_per_m2": 11.8, "asymmetry": 0.92, "isotope": "17O", "quadrupole_coupling_size_MHz": 7.31, "highest_NQR_line_MHz": 1.96}, "O4": {"Vzz_1e21_V_per_m2": 12.8, "asymmetry": 0.93, "isotope": "17O", "quadrupole_coupling_size_MHz": 7.91, "highest_NQR_line_MHz": 2.12}, "O5": {"Vzz_1e21_V_per_m2": 12.9, "asymmetry": 0.21, "isotope": "17O", "quadrupole_coupling_size_MHz": 7.99, "highest_NQR_line_MHz": 2.38}, "O6": {"Vzz_1e21_V_per_m2": 12.7, "asymmetry": 0.23, "isotope": "17O", "quadrupole_coupling_size_MHz": 7.89, "highest_NQR_line_MHz": 2.34}, "O7": {"Vzz_1e21_V_per_m2": 12.3, "asymmetry": 0.9, "isotope": "17O", "quadrupole_coupling_size_MHz": 7.62, "highest_NQR_line_MHz": 2.05}}}, "structure": {"cell": {"a": 6.736, "b": 6.777, "c": 7.032, "alpha": 95.16, "beta": 117.22, "gamma": 91.21}, "sites": [["Eu", "2i", 0.2031, 0.3634, 0.2973], ["Eu", "2i", 0.2538, 0.1047, 0.7983], ["C", "2i", 0.3262, 0.5983, 0.77], ["As", "2i", 0.2516, 0.8508, 0.2745], ["O", "2i", -0.011, 0.2804, 0.9061], ["O", "2i", 0.1597, 0.0246, 0.4018], ["O", "2i", 0.1908, 0.7316, 0.7621], ["O", "2i", 0.2411, 0.4243, 0.665], ["O", "2i", 0.4077, 0.6893, 0.4371], ["O", "2i", 0.3793, 0.9763, 0.161], ["O", "2i", 0.4618, 0.3651, 0.124]], "relaxed_in": "r²SCAN", "starting_structure": "a guess, made by putting other elements into another crystal's structure, and relaxing or resizing it with learned potentials"}, "ground_state": {"method": "r²SCAN", "program": "dft", "energy_above_hull_meV_per_atom": 0, "magnetic_order": "ferromagnetic", "kind_of_order_is_decided_in_this_method": false}, "notes_on_the_results": {"notes": ["In 10²¹ V/m², Vzz comes out as +16.1 (asymmetry 0.45) at Eu1 and −6.17 (asymmetry 0.63) at Eu2. That isn't given as a value, since the f shell isn't half full, and this calculation can't be relied on for which of its orbitals are filled.", "By Löwdin's projections, As's p orbital along the axis of Vzz holds 0.67 electrons, and the two across it 0.67 each on average. These counts move charge from anions to cations, so they compare only between sites with like neighbours, and to about 0.03 electron. In our tests an imbalance of under 0.2 electron followed the gradient poorly.", "At C, O1, O2, O3, O4, O5, O6 and O7, a coarser mesh of k-points may change the gradient by up to a quarter, or by 0.04 × 10²¹ V/m² where it is small.", "Where the asymmetry is near 1, Vzz's sign and axis say little.", "The remaining notes are on the crystal's structure and ground state.", "Its Eu has a moment of about 6 μB, which marks it as trivalent, or nearly so. The real trivalent ion has no moment in its ground state, since its orbital moment, which is left out here, cancels its spin. r²SCAN also puts its one empty majority-spin 4f level at or just above the Fermi level, which closes any real gap or makes it far too narrow.", "The magnetic order is undecided, since the lowest states are too close to rank with confidence.", "The ground state's Fermi level lies less than 0.1 eV above a gap of about 0.4 eV, with 2 electrons between them for every 22 atoms, and less than 0.1 eV below a gap of about 2.3 eV, with 2 holes between them for every 22 atoms. r²SCAN puts europium's filled 4f states too high, which often closes a gap, and then makes its magnetic order unreliable. In that functional the crystal's electrons nearly fill whole bands, so the real one may well be a semiconductor."]}, "run_times": {"this_property": ["r²SCAN single point with electric field gradients, 2 runs (22 atoms, spin-polarised): 4.5 min (336 k-points) and 7.9 min (720 k-points) on 16 vCPUs (AMD EPYC).", "r²SCAN single point (22 atoms, 336 k-points, spin-polarised): 9.6 min on 16 vCPUs (Intel Xeon).", "Together these used 5.8 vCPU-hours."]}}